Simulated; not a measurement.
{"formula": "WMo", "space_group": "P2_1/m", "property": "relaxed structure and formation energy", "method": {"name": "r²SCAN", "program": "dft", "known_error": "On alloys and other crystals with few anions or none in our tests, it missed measured formation enthalpies by 0.05 eV per atom and volumes by 1.5% on average. Its competing phases and elements may have used one too. Put on one zero, their energies agreed within 0.13 meV per atom in nine of ten, but about one magnetic run in fifty ended in another state."}, "notes": ["A learned potential took the relaxation's first steps, and DFT finished it. No distortion of lower symmetry was looked for, except any that an order of spins or orbitals brings, so the crystal may be unstable against one.", "The values with spin–orbit coupling rest on a further run, with no atom moved. All the others leave it out.", "The hull is built from a list of measured and predicted phases of these elements, in the same method. Most of those were relaxed by a learned potential and then loosely by DFT, which in a few left the potential's cell as it was.", "In our tests the cohesive energies of 22 transition metals missed by 0.4 eV per atom on average, and a compound carries its elements' errors in proportion.", "The states at the Fermi level are averaged over about 0.1 eV.", "The formation energy is relative to bcc W and bcc Mo."], "caution": "Some of these results are doubtful; see the notes after them.", "structure": {"cell": {"a": 2.737, "b": 4.468, "c": 5.242, "beta": 100.05}, "sites": [["W", "2e", 0.1273, 0.25, 0.375], ["Mo", "2e", 0.6233, 0.25, 0.8746]], "relaxed_in": "r²SCAN", "before_relaxation": {"source": "a calculated one from the Alexandria database", "space_group": "P2_1/m", "cell": {"a": 2.748, "b": 4.48, "c": 5.274, "beta": 99.82}, "sites": [["W", "2e", 0.1271, 0.25, 0.3751], ["Mo", "2e", 0.6233, 0.25, 0.8746]]}}, "values": {"formation_energy_eV_per_atom": 0.0, "energy_above_hull_meV_per_atom": 8, "cohesive_energy_eV_per_atom": 6.8, "band_gap_eV": 0.0, "states_at_fermi_level_per_eV_per_atom": 0.46, "unenhanced_sommerfeld_coefficient_mJ_per_K2_per_mol_of_atoms": 1.1, "density_g_per_cm3": 14.72, "volume_Å3_per_atom": 15.78, "magnetic_order": "none", "formation_energy_with_spin_orbit_eV_per_atom": 0.008, "band_gap_with_spin_orbit_eV": 0.0, "states_at_fermi_level_with_spin_orbit_per_eV_per_atom": 0.45, "dimensions_of_bonding": 3, "is_polar": false, "nearest_neighbours_Å": {"W–Mo": 2.73}, "neighbours": {"W": "8 Mo (4 at 2.73 to 2.74 and 4 at 3.16 to 3.17 Å) and 6 W (4 at 2.74 and 2 at 3.15 Å)", "Mo": "8 W (4 at 2.73 to 2.74 and 4 at 3.16 to 3.17 Å) and 6 Mo (4 at 2.74 and 2 at 3.17 Å)"}, "lowest_mixture_of_other_formulas": [{"formula": "W7Mo", "space_group": "R-3m", "share_of_atoms": 0.5, "formation_energy_eV_per_atom": -0.003, "structure_is_from": "Alexandria"}, {"formula": "WMo7", "space_group": "R-3m", "share_of_atoms": 0.5, "formation_energy_eV_per_atom": -0.001, "structure_is_from": "Alexandria"}], "energy_above_that_mixture_meV_per_atom": 2}, "notes_on_the_results": {"notes": ["The crystal lies 8 meV per atom above another structure of this formula, one from OQMD in space group Pm-3m. That structure has a formation energy of −0.008 eV per atom and 15.8 Å³ per atom, and is listed with 2 atoms in its primitive cell. On its own mesh of k-points, that structure's gap is zero in r²SCAN.", "No lower state came from starting with parallel spins."]}, "run_times": {"relaxation_and_ground_state": ["The learned potential PET-MAD, first guess at the structure, which DFT may not use (4 atoms): 14 s on 4 vCPUs (AMD EPYC).", "r²SCAN single point, 4 runs (4 atoms): from 7 s (160 k-points, spin-polarised) to 10 s (500 k-points, spin-polarised, light settings) on 4 vCPUs (AMD EPYC), summing to 32 s.", "r²SCAN relaxation (4 atoms, 588 k-points, 6 steps): 15 s on 4 vCPUs (AMD EPYC).", "r²SCAN relaxation (4 atoms, 3,420 k-points, 8 steps): 27 s on 16 vCPUs (AMD EPYC).", "r²SCAN single point with band energies (4 atoms, 700 k-points, bands at 972 k-points): 7 s on 16 vCPUs (AMD EPYC).", "r²SCAN single point with density of states (4 atoms, 2,304 k-points): 9 s on 16 vCPUs (AMD EPYC).", "r²SCAN+SOC single point with density of states (4 atoms, 2,304 k-points): 28 s on 16 vCPUs (AMD EPYC).", "Together these used 23 vCPU-minutes."]}}